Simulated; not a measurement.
{"formula": "AcS", "space_group": "Fm-3m", "property": "relaxed structure and formation energy", "method": {"name": "r²SCAN+rVV10", "program": "our DFT code", "known_error": "On compounds with a large volume per atom in our tests, it missed measured formation enthalpies by 0.06 eV per atom and volumes by 1.7% on average."}, "notes": ["A learned potential took the relaxation's first steps, and DFT finished it. No distortion of lower symmetry was looked for, except any that an order of spins or orbitals brings, so the crystal may be unstable against one.", "The values with spin–orbit coupling rest on a further run, with no atom moved. All the others leave it out. In our tests on six compounds, our DFT code and VASP differed by 0.01 eV per atom on average in the coupling's effect on the formation energy.", "The hull is built from a list of measured and predicted phases of these elements, in the same method. Most of those were relaxed by a learned potential and then loosely by DFT, which in a few left the potential's cell as it was.", "The states at the Fermi level are averaged over about 0.1 eV.", "The formation energy is relative to fcc Ac and orthorhombic S₈.", "Our list of phases has no other structure of this formula, so none was compared.", "Actinium has no stable isotope, so this crystal is radioactive."], "values": {"formation_energy_eV_per_atom": -2.333, "energy_above_hull_meV_per_atom": 0, "cohesive_energy_eV_per_atom": 5.79, "band_gap_eV": 0.0, "states_at_fermi_level_per_eV_per_atom": 0.53, "unenhanced_sommerfeld_coefficient_mJ_per_K2_per_mol_of_atoms": 1.24, "density_g_per_cm3": 7.68, "volume_Å3_per_atom": 28.03, "magnetic_order": "none", "formation_energy_with_spin_orbit_eV_per_atom": -2.32, "band_gap_with_spin_orbit_eV": 0.0, "states_at_fermi_level_with_spin_orbit_per_eV_per_atom": 0.54, "dimensions_of_bonding": 3, "is_polar": false, "nearest_neighbours_Å": {"Ac–S": 3.04}, "neighbours": {"Ac": "6 S at 3.04 Å [AcS₆ octahedron]", "S": "6 Ac at 3.04 Å"}, "lowest_mixture_of_other_formulas": [{"formula": "Ac6S5", "space_group": "C2/m", "share_of_atoms": 0.611, "formation_energy_eV_per_atom": -2.076, "structure_is_from": "Alexandria"}, {"formula": "Ac3S4", "space_group": "I-43d", "share_of_atoms": 0.389, "formation_energy_eV_per_atom": -2.472, "structure_is_by_analogy": true}], "energy_above_that_mixture_meV_per_atom": -103}, "structure": {"cell": {"a": 6.075}, "sites": [["Ac", "4a", 0, 0, 0], ["S", "4b", 0.5, 0.5, 0.5]], "relaxed_in": "r²SCAN+rVV10", "before_relaxation": {"source": "a calculated one from the Alexandria database", "space_group": "Fm-3m", "cell": {"a": 6.09}, "sites": [["Ac", "4a", 0, 0, 0], ["S", "4b", 0.5, 0.5, 0.5]]}}, "notes_on_the_results": {"notes": ["Through its 6 S, Ac shares edges with 12 Ac, and corners with 6 Ac (Ac–S–Ac 180°).", "The relaxed crystal is itself among the listed phases, one built by analogy with a form of LaS.", "No lower state came from starting with parallel spins."]}, "run_times": {"relaxation_and_ground_state": ["The learned potential PET-MAD, first guess at the structure, which DFT may not use (2 atoms): 7 s on 4 vCPUs (AMD EPYC).", "Our DFT code, r²SCAN+rVV10 single point, 4 runs (2 atoms): from 2 s (1,024 k-points, light settings) to 6 s (1,024 k-points, spin-polarised, light settings) on 4 vCPUs (AMD EPYC), summing to 14 s.", "Our DFT code, r²SCAN+rVV10 relaxation, 2 runs (2 atoms): 13 s (16×16×16 k-mesh, 4 steps) and 22 s (12×12×12 k-mesh, 5 steps) on 4 vCPUs.", "Our DFT code, r²SCAN+rVV10 single point with band energies (2 atoms, 9×9×9 k-mesh, bands at 132 k-points): 6 s on 4 vCPUs (Intel Xeon).", "Our DFT code, r²SCAN+rVV10 single point with density of states (2 atoms, 14×14×14 k-mesh): 7 s on 4 vCPUs (Intel Xeon).", "Our DFT code, r²SCAN+rVV10+SOC single point with density of states (2 atoms, 14×14×14 k-mesh): 42 s on 16 vCPUs (Intel Xeon).", "Together these used 16 vCPU-minutes."]}}